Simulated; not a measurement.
{"material": "WRh₃ on 3C-SiC(110)", "family": "contacts to silicon carbide", "design": {"semiconductor": "3C-SiC", "face": "(110)", "contact": "WRh3"}, "name": "WRh₃ on 3C-SiC(110)", "semiconductor": "3C-SiC", "semiconductor_face": "(110)", "contact": "WRh3", "contact_structure": "relaxed from COD 1523678", "contact_space_group": "P6_3/mmc", "spin": "none, so any magnetic order is left out", "terminating_element": null, "segregated_element": null, "method": "Periodic cells of alternating semiconductor and contact, each with two interfaces and its own orientation of the contact, which takes the strain. The learned potential PET-MAD chose each cell's endings and arrangement. Our DFT code then relaxed all but the semiconductor's middle in r²SCAN (PAW, 480 eV). A barrier joins r²SCAN's Fermi level to the bulk's HSE06 band edges through the electrostatic potential in that middle, with spin–orbit coupling in the valence edge. It and the interface energy are means of the cell's two interfaces. The interface energy is against the bulk semiconductor and the strained contact, whose strain energy is the learned potential's, at the chemical potentials given, which are in the middle of any range that is left free, and against the pure element for any added atoms. That with no reservoir has each cell at the potentials that favour it least, of those that the two crystals allow. A relaxation has settled once its forces are under 0.12 eV/Å and the next step promises under 0.03 eV, or once they are under 0.35 eV/Å and two steps have gained under 0.03 eV.", "check_against_measurements": {"summary": "This method failed its comparison with measurements on such contacts. Against 8 published barriers of cleanly laid or reacted contacts on bare 6H-SiC, it was 0.39 eV off (root mean square), and 0.18 eV too high on average. Seven more, on oxygen-covered 3C-SiC, were 0.71 eV too low. Over all 15, the difference between two contacts was 0.51 eV off, which is worse than the 0.41 eV of predicting none, and had the right sign in only 12 of 23 pairs that differ by 0.2 eV or more. Most compounds, and interface energies, are unchecked. The calculated gaps are 0.11 to 0.14 eV under the measured ones in Hara's thesis (Kyoto University). So these values are this method's, and aren't known to be a real contact's.", "properties": {}}, "notes": ["with one cell, the barrier is that of the arrangement found, and another search could give a different one", "every interface is clean and at 0 K; the search lets the outer 3 to 4 Å of each crystal mix, which for a reactive metal can take up most or all of the contact, as that may be only 11 Å thick", "the search is short and can miss the lowest arrangement, and the barriers have no image lowering or band bending", "the k-mesh is shifted to leave out the zone's centre, so states at a band's very edge aren't sampled; a negative barrier means that the Fermi level lies in the band, and its size is rough", "VASP supplied the band edges' small steps from the k-mesh to the true extrema, and the spin–orbit shift"], "electron_barrier_eV": 0.68, "hole_barrier_eV": 1.54, "hse06_band_gap_eV": 2.22, "interface_energy_J_per_m2": 1.95, "interface_energy_with_no_reservoir_J_per_m2": 2.11, "values_are": "means over the cells", "cells_without_a_result": 0, "barrier_standard_error_eV": 0.27, "barrier_standard_error_is": "from the 0.27 eV by which such a contact's cells usually scatter", "chemical_potentials_against_the_elements_eV": {"Si": -0.36, "C": -0.36, "W": -0.56, "Rh": -0.19}, "cells": [{"contact_face": "(20-21)", "contact_strains_percent": [4.7, -5.2], "area_angstrom2": 53.6, "formula": "C49Rh42Si52W14", "electron_barrier_eV": 0.68, "hole_barrier_eV": 1.54, "interface_energy_J_per_m2": 1.95, "rough_electron_barriers_at_the_semiconductors_upper_and_lower_faces_from_the_field_in_its_middle_eV": [0.55, 0.81], "k_mesh": [6, 4, 1], "largest_force_eV_per_angstrom": 0.096, "relaxation_settled": true, "thickest_mixed_layer_angstrom": 0.0, "contact_atoms": 56, "contact_atoms_over_3.6_angstrom_from_the_semiconductors": 40, "structure_from_the_learned_potential": {"lattice_angstrom": [[3.079, 4.354, 0.0], [-9.236, 4.354, 0.0], [-2.514, 1.92, 34.926]], "species": ["W", "Rh", "Rh", "Rh", "W", "Rh", "Rh", "Rh", "Rh", "Rh", "Rh", "W", "Rh", "Rh", "W", "Rh", "Si", "Si", "Si", "C", "Si", "C", "C", "Si", "Si", "Si", "C", "C", "C", "C", "Si", "Si", "C", "Si", "C", "Si", "C", "Si", "C", "Si", "C", "Si", "C", "Si", "C", "Si", "C", "Si", "C", "Si", "C", "Si", "C", "Si", "C", "Si", "C", "Si", "C", "Si", "C", "Si", "C", "Si", "C", "Si", "C", "Si", "C", "Si", "C", "Si", "C", "Si", "C", "Si", "C", "Si", "C", "Si", "C", "Si", "C", "Si", "C", "Si", "C", "Si", "C", "Si", "C", "Si", "C", "Si", "C", "Si", "C", "Si", "Si", "C", "Si", "C", "C", "C", "C", "Si", "Si", "C", "C", "Si", "Si", "Si", "Si", "C", "C", "Si", "Si", "Rh", "Rh", "Rh", "Rh", "W", "W", "Rh", "Rh", "Rh", "Rh", "Rh", "W", "Rh", "Rh", "W", "Rh", "Rh", "W", "Rh", "Rh", "Rh", "Rh", "W", "Rh", "Rh", "W", "Rh", "Rh", "Rh", "Rh", "W", "Rh", "Rh", "W", "Rh", "Rh", "Rh", "Rh", "W", "Rh"], "cartesian_positions_angstrom": [[-0.183, 0.62, -12.76], [-3.314, 5.169, -12.784], [1.262, 2.907, -12.671], [-4.859, 3.029, -12.601], [-5.933, 5.563, -12.419], [0.239, 5.55, -12.487], [-1.318, 3.401, -12.388], [-4.35, 7.668, -12.309], [-1.709, 5.498, -10.649], [-7.742, 5.409, -10.567], [-1.166, 1.445, -10.517], [-3.14, 3.192, -10.51], [-6.333, 7.677, -10.493], [-4.48, 5.422, -10.411], [0.284, 3.831, -10.325], [-6.162, 3.396, -9.479], [-1.498, 6.42, -8.487], [-7.694, 6.504, -8.447], [-4.719, 6.546, -8.417], [-3.054, 3.2, -8.42], [-1.475, 2.203, -8.37], [-6.21, 7.586, -8.369], [0.039, 3.315, -8.355], [-6.16, 4.326, -7.089], [-3.089, 4.337, -6.95], [-0.007, 0.002, -6.93], [-4.61, 5.422, -6.924], [-7.706, 5.408, -6.922], [-1.552, 5.416, -6.912], [-1.525, 1.095, -6.869], [0.019, 4.385, -6.877], [-4.622, 6.526, -5.394], [-6.161, 3.268, -5.448], [-1.548, 6.539, -5.393], [-3.083, 3.267, -5.387], [-7.686, 6.519, -5.39], [-6.158, 7.612, -5.384], [-1.535, 2.195, -5.359], [0.009, 3.267, -5.368], [-6.157, 4.354, -3.848], [-4.618, 5.442, -3.848], [-3.079, 4.354, -3.848], [-1.539, 5.442, -3.848], [-9.236, 4.354, -3.848], [-7.696, 5.442, -3.848], [0.0, 4.354, -3.848], [-1.539, 1.088, -3.848], [-4.618, 6.531, -2.309], [-6.157, 3.265, -2.309], [-4.618, 2.177, -2.309], [-3.079, 3.265, -2.309], [-7.696, 6.531, -2.309], [-6.157, 7.619, -2.309], [-1.539, 2.177, -2.309], [0.0, 3.265, -2.309], [-6.157, 4.354, -0.77], [-4.618, 5.442, -0.77], [-3.079, 4.354, -0.77], [-1.539, 5.442, -0.77], [-6.157, 8.708, -0.77], [-7.696, 5.442, -0.77], [0.0, 4.354, -0.77], [-1.539, 1.088, -0.77], [-4.618, 6.531, 0.77], [-6.157, 3.265, 0.77], [-4.618, 2.177, 0.77], [-3.079, 3.265, 0.77], [-7.696, 6.531, 0.77], [-6.157, 7.619, 0.77], [-1.539, 2.177, 0.77], [0.0, 3.265, 0.77], [-6.157, 4.354, 2.309], [-4.618, 5.442, 2.309], [-3.079, 4.354, 2.309], [-1.539, 5.442, 2.309], [-9.236, 4.354, 2.309], [-7.696, 5.442, 2.309], [0.0, 4.354, 2.309], [-1.539, 1.088, 2.309], [-4.618, 6.531, 3.848], [-6.157, 3.265, 3.848], [-4.618, 2.177, 3.848], [-3.079, 3.265, 3.848], [-7.696, 6.531, 3.848], [-6.157, 7.619, 3.848], [-1.539, 2.177, 3.848], [0.0, 3.265, 3.848], [-6.161, 4.353, 5.409], [-4.62, 5.444, 5.393], [-3.078, 4.354, 5.376], [-1.541, 5.44, 5.367], [-9.234, 4.347, 5.417], [-7.696, 5.44, 5.388], [0.003, 4.352, 5.379], [-1.535, 1.083, 5.387], [-4.624, 2.188, 6.879], [-3.072, 3.251, 6.9], [-1.522, 2.168, 6.922], [1.541, 2.169, 6.923], [0.006, 3.266, 6.913], [-4.628, 6.529, 6.938], [-6.166, 3.262, 6.978], [-6.158, 7.616, 7.0], [-1.55, 5.42, 8.37], [-4.617, 5.392, 8.434], [-3.071, 4.327, 8.433], [0.01, 4.376, 8.436], [-7.693, 5.422, 8.444], [-1.529, 1.08, 8.464], [-6.169, 4.31, 8.604], [-6.159, 8.681, 8.63], [-1.576, 6.541, 9.826], [1.498, 2.224, 9.894], [-3.042, 3.24, 9.929], [-0.024, 3.319, 9.928], [-1.497, 2.156, 10.01], [-4.645, 6.314, 10.011], [-6.22, 3.398, 10.928], [-6.112, 7.744, 10.991], [-1.846, 5.179, 11.772], [-7.729, 5.467, 11.889], [-3.469, 2.971, 11.935], [0.267, 3.525, 11.986], [-1.27, 1.245, 12.122], [-4.598, 5.419, 12.123], [-4.613, 7.738, 13.678], [-1.686, 3.336, 13.809], [-0.163, 5.504, 13.857], [-6.303, 5.623, 13.947], [1.951, 3.749, 14.121], [-4.298, 3.748, 14.23], [-2.768, 5.964, 14.069], [0.368, 1.606, 14.209], [-4.615, 5.908, 15.928], [-0.014, 3.707, 15.935], [-6.219, 3.76, 15.959], [-1.596, 1.533, 15.934], [-2.588, 4.123, 16.235], [-7.204, 6.36, 16.296], [-8.752, 4.166, 16.207], [-4.174, 1.97, 16.273], [1.642, 4.096, 18.015], [-2.999, 6.251, 18.036], [0.07, 1.937, 18.019], [-4.546, 4.094, 18.033], [-5.554, 6.7, 18.344], [-0.947, 4.511, 18.346], [-2.496, 2.359, 18.328], [-7.124, 4.548, 18.361], [-4.4, 2.258, 20.097], [-9.024, 4.466, 20.152], [-2.905, 4.473, 20.14], [-7.51, 6.638, 20.114], [0.72, 4.857, 20.444], [-3.883, 7.091, 20.4], [-5.481, 4.928, 20.442], [-0.84, 2.702, 20.428]]}, "structure_relaxed_in_r2scan": {"lattice_angstrom": [[3.079, 4.354, 0.0], [-9.236, 4.354, 0.0], [-2.491, 1.824, 34.889]], "species": ["W", "Rh", "Rh", "Rh", "W", "Rh", "Rh", "Rh", "Rh", "Rh", "Rh", "W", "Rh", "Rh", "W", "Rh", "Si", "Si", "Si", "C", "Si", "C", "C", "Si", "Si", "Si", "C", "C", "C", "C", "Si", "Si", "C", "Si", "C", "Si", "C", "Si", "C", "Si", "C", "Si", "C", "Si", "C", "Si", "C", "Si", "C", "Si", "C", "Si", "C", "Si", "C", "Si", "C", "Si", "C", "Si", "C", "Si", "C", "Si", "C", "Si", "C", "Si", "C", "Si", "C", "Si", "C", "Si", "C", "Si", "C", "Si", "C", "Si", "C", "Si", "C", "Si", "C", "Si", "C", "Si", "C", "Si", "C", "Si", "C", "Si", "C", "Si", "C", "Si", "Si", "C", "Si", "C", "C", "C", "C", "Si", "Si", "C", "C", "Si", "Si", "Si", "Si", "C", "C", "Si", "Si", "Rh", "Rh", "Rh", "Rh", "W", "W", "Rh", "Rh", "Rh", "Rh", "Rh", "W", "Rh", "Rh", "W", "Rh", "Rh", "W", "Rh", "Rh", "Rh", "Rh", "W", "Rh", "Rh", "W", "Rh", "Rh", "Rh", "Rh", "W", "Rh", "Rh", "W", "Rh", "Rh", "Rh", "Rh", "W", "Rh"], "cartesian_positions_angstrom": [[-0.177, 0.701, -12.745], [-3.283, 5.275, -12.802], [1.279, 2.973, -12.668], [-4.835, 3.164, -12.473], [-5.939, 5.672, -12.445], [0.211, 5.613, -12.483], [-1.311, 3.437, -12.381], [-4.344, 7.776, -12.34], [-1.721, 5.474, -10.635], [-7.706, 5.451, -10.572], [-1.153, 1.432, -10.502], [-3.078, 3.156, -10.47], [-6.281, 7.692, -10.47], [-4.544, 5.32, -10.44], [0.305, 3.879, -10.293], [-6.209, 3.328, -9.52], [-1.505, 6.468, -8.464], [-7.71, 6.498, -8.448], [-4.732, 6.499, -8.439], [-3.052, 3.217, -8.401], [-1.462, 2.221, -8.36], [-6.211, 7.568, -8.368], [0.053, 3.321, -8.349], [-6.166, 4.303, -7.074], [-3.08, 4.343, -6.934], [-0.014, -0.003, -6.925], [-4.619, 5.413, -6.929], [-7.708, 5.396, -6.928], [-1.548, 5.434, -6.916], [-1.519, 1.106, -6.867], [0.027, 4.403, -6.877], [-4.626, 6.522, -5.394], [-6.165, 3.261, -5.436], [-1.548, 6.541, -5.387], [-3.081, 3.269, -5.382], [-7.69, 6.519, -5.394], [-6.16, 7.608, -5.384], [-1.532, 2.199, -5.36], [0.01, 3.273, -5.372], [-6.157, 4.354, -3.848], [-4.618, 5.442, -3.848], [-3.079, 4.354, -3.848], [-1.539, 5.442, -3.848], [-9.236, 4.354, -3.848], [-7.696, 5.442, -3.848], [0.0, 4.354, -3.848], [-1.539, 1.088, -3.848], [-4.618, 6.531, -2.309], [-6.157, 3.265, -2.309], [-4.618, 2.177, -2.309], [-3.079, 3.265, -2.309], [-7.696, 6.531, -2.309], [-6.157, 7.619, -2.309], [-1.539, 2.177, -2.309], [0.0, 3.265, -2.309], [-6.157, 4.354, -0.77], [-4.618, 5.442, -0.77], [-3.079, 4.354, -0.77], [-1.539, 5.442, -0.77], [-6.157, 8.708, -0.77], [-7.696, 5.442, -0.77], [0.0, 4.354, -0.77], [-1.539, 1.088, -0.77], [-4.618, 6.531, 0.77], [-6.157, 3.265, 0.77], [-4.618, 2.177, 0.77], [-3.079, 3.265, 0.77], [-7.696, 6.531, 0.77], [-6.157, 7.619, 0.77], [-1.539, 2.177, 0.77], [0.0, 3.265, 0.77], [-6.157, 4.354, 2.309], [-4.618, 5.442, 2.309], [-3.079, 4.354, 2.309], [-1.539, 5.442, 2.309], [-9.236, 4.354, 2.309], [-7.696, 5.442, 2.309], [0.0, 4.354, 2.309], [-1.539, 1.088, 2.309], [-4.618, 6.531, 3.848], [-6.157, 3.265, 3.848], [-4.618, 2.177, 3.848], [-3.079, 3.265, 3.848], [-7.696, 6.531, 3.848], [-6.157, 7.619, 3.848], [-1.539, 2.177, 3.848], [0.0, 3.265, 3.848], [-6.164, 4.358, 5.408], [-4.621, 5.446, 5.394], [-3.078, 4.361, 5.374], [-1.539, 5.444, 5.369], [-9.236, 4.348, 5.416], [-7.698, 5.441, 5.388], [0.004, 4.355, 5.379], [-1.536, 1.086, 5.388], [-4.623, 2.199, 6.875], [-3.074, 3.267, 6.904], [-1.526, 2.178, 6.921], [1.539, 2.17, 6.922], [0.004, 3.271, 6.914], [-4.627, 6.534, 6.935], [-6.166, 3.268, 6.975], [-6.16, 7.615, 6.992], [-1.543, 5.446, 8.376], [-4.616, 5.414, 8.446], [-3.07, 4.355, 8.428], [0.01, 4.388, 8.433], [-7.699, 5.424, 8.451], [-1.534, 1.089, 8.458], [-6.163, 4.318, 8.603], [-6.172, 8.681, 8.62], [-1.572, 6.572, 9.825], [1.491, 2.235, 9.899], [-3.022, 3.281, 9.935], [-0.035, 3.325, 9.914], [-1.501, 2.172, 9.996], [-4.662, 6.335, 10.029], [-6.206, 3.373, 10.968], [-6.139, 7.75, 11.001], [-1.864, 5.124, 11.705], [-7.746, 5.448, 11.877], [-3.463, 2.93, 11.914], [0.266, 3.517, 11.968], [-1.272, 1.25, 12.107], [-4.603, 5.433, 12.124], [-4.605, 7.739, 13.635], [-1.698, 3.317, 13.792], [-0.159, 5.478, 13.817], [-6.302, 5.565, 13.935], [1.963, 3.703, 14.078], [-4.301, 3.723, 14.195], [-2.768, 5.95, 14.018], [0.362, 1.61, 14.198], [-4.596, 5.867, 15.904], [-0.006, 3.688, 15.899], [-6.222, 3.742, 15.929], [-1.608, 1.511, 15.914], [-2.582, 4.089, 16.218], [-7.183, 6.338, 16.266], [-8.75, 4.151, 16.17], [-4.182, 1.941, 16.233], [1.668, 4.069, 17.99], [-2.983, 6.217, 18.007], [0.08, 1.925, 17.968], [-4.546, 4.066, 18.021], [-5.53, 6.669, 18.305], [-0.929, 4.481, 18.319], [-2.496, 2.34, 18.288], [-7.122, 4.535, 18.321], [-4.361, 2.208, 20.079], [-8.986, 4.445, 20.138], [-2.9, 4.442, 20.116], [-7.492, 6.614, 20.078], [0.752, 4.819, 20.394], [-3.833, 7.041, 20.334], [-5.49, 4.9, 20.458], [-0.821, 2.672, 20.373]]}}], "notes_on_the_results": {"notes": ["the search could add or remove atoms at the chemical potentials given, as if from a reservoir, and the interface energy includes what that gained; had the two crystals been their only source, with pure elements left over, the same cells would give 2.11 J/m², or less if those elements reacted in turn"]}, "run_times": ["structure search with the learned potential PET-MAD (157 atoms): 763 s on 16 vCPUs (AMD EPYC).", "r²SCAN relaxation in our DFT code (157 atoms): 323 s on 16 vCPUs (AMD EPYC).", "r²SCAN single point in our DFT code (157 atoms): 1,246 s on 16 vCPUs (AMD EPYC)."]}